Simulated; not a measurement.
{"formula": "La2Pt4AlSn3", "space_group": "P-4m2", "property": "optical response and colour of a metal", "method": {"name": "r²SCAN", "program": "dft", "known_error": "In our tests on 21 metals, its reflectance near 633 nm missed the measured one by 4 percentage points in the median, but by 19 to 28 in copper, TiN and AuAl₂, and in an earlier test by 38 in VN."}, "notes": ["The spectrum is that of independent particles, without local fields or spin–orbit coupling. The free electrons' damping isn't calculated, but taken as 0.1 eV. The transitions between bands are smeared by 0.1 eV, and their lifetimes, which would smooth peaks and dips, are left out.", "A reflectance is a flat surface's at normal incidence, and the colour is that of its mirror reflection in daylight. They and ε are means over polarisations. The film is free-standing and has that mean ε, and the sunlight is AM1.5G. The sphere is far smaller than the wavelength, and a value for a range is a mean over photon energy. The dip is the lowest clear local minimum from 390 to 750 nm, and its place is only rough.", "r²SCAN misplaces the f levels of La, so the transitions from or to them are unreliable.", "The lowest plasmon is taken as the first energy at which ε₁ rises through zero with an ε₂ under 2, or under 5 if that zero is sharp. The strongest peak of energy loss can lie far higher. Over 8 eV ε₁ often grazes zero, so the plasmon can be many eV wide, and another zero could have counted. Its energy hasn't been tested against measurement."], "structure": {"cell": {"a": 4.544, "c": 10.649}, "sites": [["La", "2g", 0, 0.5, 0.2512], ["Pt", "1a", 0, 0, 0], ["Pt", "1b", 0.5, 0.5, 0], ["Pt", "2g", 0, 0.5, 0.6231], ["Al", "1c", 0.5, 0.5, 0.5], ["Sn", "1d", 0, 0, 0.5], ["Sn", "2g", 0, 0.5, 0.8688]], "relaxed_in": "r²SCAN", "starting_structure": "a guess, made by putting other elements into a known structure and scaling its cell"}, "values": {"unscreened_plasma_energy_of_free_electrons_eV": 4.21, "least_unscreened_plasma_energy_over_polarisations_eV": 2.61, "polarisation_of_plasmon_and_onset": "across c", "lowest_plasmon_eV": 12.87, "interband_onset_eV": null, "reflectance_percent": {"450 nm": 39, "550 nm": 47, "633 nm": 45, "650 nm": 47}, "permittivity_at_633_nm": {"ε1": 0.11, "ε2": 11}, "dip_in_reflectance": {"wavelength_nm": 400, "reflectance_percent": 33}, "interband_ε2": {"0.5 eV": 70, "0.75 eV": 43, "1 eV": 26, "1.25 eV": 18, "1.5 eV": 14, "2 eV": 11, "3 eV": 7.5, "5 eV": 7.9}, "colour_CIELAB": {"L*": 74, "a*": -6, "b*": 8, "C*": 10}, "sunlight_absorbed_by_an_opaque_piece_percent": 43, "daylight_through_a_10_nm_film_percent": 34, "width_of_hyperbolic_range_eV": 0.0, "absorption_of_a_small_sphere_in_water_um2_per_um3": {"400 to 700 nm": 23, "700 to 1350 nm": 7.7}, "mean_interband_ε2_from_800_to_2500_nm": 31}, "ground_state": {"method": "r²SCAN", "program": "dft", "energy_above_hull_meV_per_atom": 43, "magnetic_order": "none"}, "notes_on_the_results": {"notes": ["The free electrons' plasma energy is 4.21 eV (4.8 across c and 2.6 along c). The plasmon is given for light polarised across c, where the crystal conducts best. That polarisation's ε₁ first rises through zero at 1.87 eV, but with an ε₂ of 12 that is too damped to count as a plasmon. The lowest zero that is sharp, or has little loss, is the plasmon at 12.87 eV.", "Up to 8 eV, the mean ε₂ of the transitions between bands has a local peak of 11 at 4.1 eV. For light polarised across c, the ε₂ of the transitions between bands is already over 1 at 0.3 eV, the lowest energy that is looked at, so no onset is given. A clear window, in which it stays under 1 just above the plasmon, is looked for only where the plasmon lies under 5 eV.", "At 633 nm, by axis, ε is 1.9 + 12i across c and −3.5 + 8.7i along c. Depending on the polarisation, it reflects 42% across c and 50% along c, a contrast of 8 points.", "Between 0.5 and 5 eV, a small sphere of it in water absorbs with its most prominent peak at 2.92 eV, where its cross-section for each volume is 29 μm² per μm³ and ε is 0.26 + 7.9i for the polarisation that absorbs most. By 5 eV that cross-section has risen further, to 62. The sphere's plasmon needs ε₁ near −3.5 and a small ε₂.", "From 5.20 eV to 6.10 eV, ε₁ is negative for one polarisation and positive for another, and that is the widest of several such stretches. But to count as hyperbolic it has to be larger in size than ε₂ in both, and no such range is 0.05 eV wide. Within that stretch it comes nearest at 5.40 eV, where ε is 0.59 + 6.5i across c and −2.1 + 8.6i along c."]}, "run_times": {"this_property": ["r²SCAN single point with independent-particle optics (10 atoms, 256 k-points, 128-point k-mesh for the optics, 180 bands, k·p interpolation between the k-points): 3.2 min on 4 vCPUs (AMD EPYC)."]}}